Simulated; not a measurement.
{"formula": "Ba2Sn", "space_group": "Pnma", "property": "lattice thermal conductivity", "of": {"temperature_K": 600}, "method": {"name": "the phonons' Boltzmann equation with three-phonon, four-phonon and isotope scattering, and wave-like tunnelling between branches, on forces from r²SCAN", "program": "The DFT code, phono3py 4.13 and FourPhonon 1.3, with our own scripts for the force constants", "known_error": "In our test of r²SCAN near 300 K on 7 crystals with such strongly damped phonons, it was typically a factor of 1.4 from the measured value, and mostly too low."}, "notes": ["The conductivity is a mean over directions, for the perfect lattice as it is at 0 K, whether or not that survives to this temperature.", "The force constants were fitted to the forces in 118 randomly displaced supercells, without the long-range forces of Born charges, for which the crystal's gap in r²SCAN is too narrow.", "The strongest bonds set the cubic forces' share, which says little of a loosely held atom.", "The carriers' medians are weighted by the heat that each mode carries, and that of the free path needn't be the product of the other two. These medians follow whichever modes still carry the heat, so more scattering can raise them.", "Branches are counted from the lowest at each wavevector.", "The phonons' mesh has 637 wavevectors, and a listed mode's share of the heat is that of all its equivalent wavevectors together. The modes nearest Γ also stand for the longer waves that the mesh misses, so their shares, and those of the lowest frequencies, depend on the mesh. The four-phonon rates are sampled at random, so the lifetime and share of a mode that is scattered mostly that way can be far off.", "Tunnelling between branches is in the conductivity, and is left out of the shares of the heat and of the medians.", "The grains' walls are taken to scatter every phonon. The values by axis within one grain have the bulk crystal's tunnelling.", "An element's sites are numbered in the order in which the structure lists them.", "Wavevectors q are in the reciprocal axes of the conventional cell.", "The values leave out spin–orbit coupling."], "caution": "Some of these results are doubtful; see the notes after them.", "structure": {"cell": {"a": 8.816, "b": 5.672, "c": 10.656}, "sites": [["Ba", "4c", 0.0202, 0.25, 0.178], ["Ba", "4c", 0.1533, 0.25, 0.5795], ["Sn", "4c", 0.2491, 0.25, 0.8975]], "relaxed_in": "r²SCAN", "starting_structure": "a calculated one from the Materials Project"}, "values": {"conductivity_W_per_m_K": 0.45, "conductivity_by_axis_W_per_m_K": {"a": 0.43, "b": 0.44, "c": 0.47}, "isotopically_pure_conductivity_W_per_m_K": 0.45, "conductivity_in_100_nm_grains_W_per_m_K": 0.41, "conductivity_by_axis_within_one_100_nm_grain_W_per_m_K": {"a": 0.39, "b": 0.4, "c": 0.43}, "frequency_below_which_heat_is_carried_in_100_nm_grains_cm-1": {"50%": 28, "90%": 80}, "percent_of_heat_by_the_lowest_three_branches_in_100_nm_grains": 57, "lattice_thermal_diffusivity_mm2_per_s": 0.48, "isochoric_heat_capacity_MJ_per_m3_K": 0.93, "heat_carriers": {"median_free_path_nm": 5.5, "median_speed_km_per_s": 1.3, "median_lifetime_ps": 4.2, "percent_of_heat_capacity_that_carries_half_the_heat": 1.6}, "frequency_below_which_heat_is_carried_cm-1": {"50%": 25, "90%": 78}, "percent_of_heat_by_frequency_cm-1": {"0 to 10": 9, "10 to 20": 31, "20 to 30": 19, "30 to 40": 11, "40 to 50": 5, "50 to 60": 5, "60 to 70": 6, "70 to 80": 5, "80 to 90": 4, "over 90": 4}, "percent_of_heat_by_branch": {"1": 18, "2": 21, "3": 23, "4": 4, "5": 4, "6": 2, "7 to 36": 28}, "modes_that_carry_the_most_heat": [{"branch": 3, "at": "q = (0, 0, 1/7)", "equivalent_wavevectors": 2, "frequency_cm-1": 13, "speed_km_per_s": 2.8, "lifetime_ps": 29, "percent_of_heat": 3.0}, {"branch": 3, "at": "q = (0, 1/13, 0)", "equivalent_wavevectors": 2, "frequency_cm-1": 12, "speed_km_per_s": 2.6, "lifetime_ps": 25, "percent_of_heat": 2.3}, {"branch": 3, "at": "q = (1/7, 0, 1/7)", "equivalent_wavevectors": 4, "frequency_cm-1": 19, "speed_km_per_s": 2.5, "lifetime_ps": 12, "percent_of_heat": 2.1}, {"branch": 3, "at": "q = (1/7, 1/13, 1/7)", "equivalent_wavevectors": 8, "frequency_cm-1": 23, "speed_km_per_s": 2.5, "lifetime_ps": 6.9, "percent_of_heat": 2.0}, {"branch": 3, "at": "q = (0, 1/13, 1/7)", "equivalent_wavevectors": 4, "frequency_cm-1": 17, "speed_km_per_s": 2.6, "lifetime_ps": 11, "percent_of_heat": 1.7}, {"branch": 3, "at": "q = (1/7, 1/13, 0)", "equivalent_wavevectors": 4, "frequency_cm-1": 20, "speed_km_per_s": 2.7, "lifetime_ps": 8.9, "percent_of_heat": 1.7}, {"branch": 1, "at": "q = (1/7, 0, 0)", "equivalent_wavevectors": 2, "frequency_cm-1": 8, "speed_km_per_s": 1.5, "lifetime_ps": 42, "percent_of_heat": 1.7}, {"branch": 2, "at": "q = (0, 0, 1/7)", "equivalent_wavevectors": 2, "frequency_cm-1": 7, "speed_km_per_s": 1.5, "lifetime_ps": 50, "percent_of_heat": 1.6}], "heat_capacity_weighted_anharmonic_linewidth_percent_of_frequency": 6.4, "cubic_forces_at_classical_thermal_displacements_percent_of_harmonic": 30, "four_phonon_percent_of_heat_carrying_phonons_scattering": 17, "tunnelling_percent_of_conductivity": 31}, "ground_state": {"method": "r²SCAN", "program": "dft", "energy_above_hull_meV_per_atom": 0, "magnetic_order": "none"}, "notes_on_the_results": {"notes": ["The conductivity would be 15% higher without four-phonon scattering, and unchanged in the relaxation-time approximation.", "Our own correction for the longest sound waves, which phono3py's mesh samples poorly, gives 8% of the conductivity.", "Tunnelling isn't calculated again for the mean values without four-phonon scattering, with one isotope of each element and in grains, but is held at 0.14 W/(m K).", "By the fitted force constants, the lowest optical mode at Γ is 34 cm⁻¹, moving the atoms mostly along b, with 68% of its kinetic energy on Ba (50% on Ba1 and 18% on Ba2) and 32% on Sn; and the lowest mode of the waves that double the cell, at q = (0, 0, 1/2), is 21 cm⁻¹, moving the atoms mostly along b, with 72% of its kinetic energy on Ba (43% on Ba1 and 29% on Ba2) and 28% on Sn. Under 40 cm⁻¹ the fit can be off by tens of cm⁻¹, and can hide a weak instability.", "At 600 K its phonons are strongly damped. Heat then also shifts their frequencies, which is left out, and can change the value by a third or more.", "A separate calculation of its harmonic spectrum, by frozen waves, found no imaginary mode at its own wavevectors.", "The remaining notes are on the crystal's structure and ground state.", "In r²SCAN, a gap as narrow as this crystal's is often half the real one, or less."]}, "run_times": {"this_property": ["Drawing of randomly displaced supercells: 1 s on 4 vCPUs (AMD EPYC).", "r²SCAN single point, 122 runs: from 17 s (36 atoms, 12 k-points) to 2.7 min (60 atoms, 32 k-points) on 16 vCPUs (AMD EPYC), summing to 1.7 h.", "phono3py and FourPhonon, phonon Boltzmann transport with three-phonon scattering and randomly sampled four-phonon processes, after a fit of force constants to given forces (12 atoms, 637 three-phonon q-points): 2.4 min on 16 vCPUs (AMD EPYC).", "Together these used 28 vCPU-hours."]}}